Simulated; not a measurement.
{"formula": "MgPt6Ga8", "space_group": "R-3", "property": "Bader charges", "method": {"name": "r²SCAN, with Bader's analysis of the density", "program": "our DFT code", "known_error": "In our tests on over 100 crystals, our DFT code's and VASP's mean charges of an element differed by 0.01 e in the median, and by about 0.3 e at most, in perchlorates, where our DFT code's match a calculation with all the electrons."}, "notes": ["Sites are numbered by element in the order of the structure's list, and are given only where an element's atoms differ by 0.05 e or more.", "A Bader charge is not an oxidation state: in a salt it's usually smaller, and in an alloy it also counts how the atoms share the space.", "Our own script averages the atoms' charges, and gives any maximum of the density on a bond between two like atoms of a non-metal or metalloid to those atoms.", "Electrons between the atoms, as in an electride, count as an atom's unless the density has a maximum there.", "The values leave out spin–orbit coupling."], "values": {"mean_charges_e": {"Mg": 1.63, "Pt": -1.25, "Ga": 0.73}, "charges_of_unlike_sites_e": {"Ga1": 0.77, "Ga2": 0.72}, "mean_basin_volumes_Å3": {"Mg": 5.3, "Pt": 22.5, "Ga": 13.4}}, "structure": {"cell": {"a": 7.407, "c": 15.614}, "sites": [["Mg", "3a", 0, 0, 0], ["Pt", "18f", 0.0012, 0.3429, 0.9439], ["Ga", "6c", 0, 0, 0.3331], ["Ga", "18f", 0.0035, 0.3214, 0.1175]], "relaxed_in": "r²SCAN", "starting_structure": "a calculated one from the Alexandria database"}, "ground_state": {"method": "r²SCAN", "program": "our DFT code", "energy_above_hull_meV_per_atom": 0, "magnetic_order": "none"}, "run_times": {"this_property": ["Our DFT code, r²SCAN single point with Bader charges (15 atoms, 448 k-points): 19 s on 16 vCPUs (AMD EPYC)."]}}